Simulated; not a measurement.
{"formula": "AgInSe2", "space_group": "I-42d", "property": "relaxed structure and ground state", "method": {"name": "PBEsol", "program": "dft", "in_general": "The crystal is relaxed with density functional theory in a plane-wave PAW code, using PBEsol, a GGA functional, with spin. DFT starts from a learned potential's guess (PET-MAD or PET-OMat) where that lies near the starting structure, and from the starting structure too where the guess goes far. A few collinear magnetic orders are tried wherever a moment survives, and the relaxation keeps the starting symmetry unless such an order lowers it. All this is at 0 K, for perfectly ordered crystals, without zero-point energy, spin–orbit coupling, a Hubbard U or long-range dispersion forces."}, "structure": {"cell": {"a": 6.065, "c": 11.871}, "sites": [["Ag", "4a", 0, 0, 0], ["In", "4b", 0, 0, 0.5], ["Se", "8d", 0.2496, 0.25, 0.125]], "relaxed_in": "PBEsol", "starting_structure": "a measured one from the Crystallography Open Database", "before_relaxation": {"space_group": "I-42d", "cell": {"a": 6.104, "c": 11.712}, "sites": [["Ag", "4a", 0, 0, 0], ["In", "4b", 0, 0, 0.5], ["Se", "8d", 0.2585, 0.25, 0.125]]}}, "values": {"volume_Å3_per_atom": 27.29, "density_g_per_cm3": 5.79, "formation_energy_eV_per_atom": -0.372, "band_gap_eV": 0.0, "magnetic_order": "none"}, "measured": ["Measured at an unlisted temperature: a = 6.104 Å and c = 11.712 Å (Japanese Journal of Applied Physics 19, 85, 1980; COD 1509409). The relaxed volume is 0.1% larger. In the measured cell, the relaxed fractional coordinates put every atom within 0.06 Å of its measured place."], "notes_on_the_results": {"notes": ["Relaxed AgInSe₂: space group I-42d, 8 atoms in the primitive cell, 27.29 Å³ per atom, 5.79 g/cm³", "Neighbours: Ag has 4 Se at 2.61 Å [AgSe₄ tetrahedron]. In has 4 Se at 2.61 Å [InSe₄ tetrahedron]. Se has 2 Ag at 2.61 Å and 2 In at 2.61 Å.", "Formation energy: −0.372 eV per atom, from fcc Ag (space group Fm-3m), tetragonal In (space group I4/mmm) and trigonal Se (space group P3_121).", "Magnetism: no moments survive from a start with parallel spins.", "Band gap (PBEsol): none, or under 0.05 eV, as the valence and conduction bands touch or nearly do. They are at most 0.01 eV apart, and the search goes no further. The density of states at the Fermi level, averaged over about 0.1 eV, is under 0.02 per eV per atom."]}, "run_times": {"this_calculation": ["PBEsol single point, 5 runs (8 atoms): from 6 s (75 k-points, light settings) to 15 s (75 k-points, spin-polarised) on 4 vCPUs (Intel Xeon), summing to 56 s.", "PBEsol relaxation (8 atoms, 75 k-points, 6 steps): 39 s on 4 vCPUs (Intel Xeon).", "PBEsol single point with band energies, 4 runs (8 atoms, 5×5×5 k-mesh): from 14 s (bands at 14 k-points) to 29 s (bands at 71 k-points) on 4 vCPUs (Intel Xeon), summing to 76 s.", "PBEsol single point with band energies (8 atoms, 5×5×5 k-mesh, bands at 304 k-points): 16 s on 16 vCPUs (AMD EPYC).", "Together these used 16 vCPU-minutes."]}}